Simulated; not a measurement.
{"formula": "PrRuSn", "space_group": "Pnma", "property": "relaxed structure and formation energy", "method": {"name": "r²SCAN", "program": "our DFT code", "known_error": "On compounds of trivalent lanthanides with 4f in the core in our tests, it missed measured volumes by 1.5% and five formation enthalpies by 0.1 eV per atom on average. Its competing phases and elements may have used one too. Put on one zero, their energies agreed within 0.13 meV per atom in nine of ten, but about one magnetic run in fifty ended in another state."}, "notes": ["A learned potential took the relaxation's first steps, and DFT finished it. No distortion of lower symmetry was looked for, except any that an order of spins or orbitals brings, so the crystal may be unstable against one.", "The values with spin–orbit coupling rest on a further run, with no atom moved. All the others leave it out. The coupling's change in the states at the Fermi level is from a coarse mesh of k-points, which in our tests left it up to 0.06 per eV per atom off.", "The hull is built from a list of measured and predicted phases of these elements, in the same method. Most of those were relaxed by a learned potential and then loosely by DFT, which in a few left the potential's cell as it was.", "The states at the Fermi level are averaged over about 0.1 eV.", "The formation energy is relative to double hcp Pr, hcp Ru and grey Sn.", "A real form can lie above another if it is made at high pressure or temperature. DFT can also misrank two forms, as r²SCAN puts rutile above anatase, and hcp Co above bcc.", "Pr is calculated as trivalent, with its 4f electrons held in the core, so their moment and levels are left out. Its PAW file is pslibrary's, regenerated with an added f projector that was set by agreement with VASP.", "Holding 4f in the core leaves false steps in formation energy from one lanthanide to the next. The energy above the hull mostly cancels these steps. r²SCAN puts grey tin, the reference for Sn, about 0.1 eV per atom too far below white tin, the metal (against the real difference in Mehl et al., arXiv:2010.07168). So a metal's formation energy can be about 0.1 eV too high for each Sn atom, as our fit to measured intermetallics also finds, with a wide scatter. That changes its energy above the hull only where elemental Sn is a competing phase. A frozen 4f shell overstates the lanthanides' contraction. In our r²SCAN tests against measured cells, insulators' volumes were typically 2% too large with Pr or Nd and 1 to 2% too small with Dy to Tm, against 0.5% too large with Y, La or Lu.", "Its values with spin–orbit coupling are our DFT code's without it, plus the changes that VASP finds in r²SCAN, since our DFT code can't add it with our PAW files that hold 4f electrons in the core."], "structure": {"cell": {"a": 7.696, "b": 4.864, "c": 7.352}, "sites": [["Pr", "4c", 0.0334, 0.25, 0.1904], ["Ru", "4c", 0.3506, 0.25, 0.9417], ["Sn", "4c", 0.1941, 0.25, 0.6129]], "relaxed_in": "r²SCAN", "before_relaxation": {"source": "a calculated one from the Materials Project", "space_group": "Pnma", "cell": {"a": 7.679, "b": 4.867, "c": 7.369}, "sites": [["Pr", "4c", 0.0337, 0.25, 0.1912], ["Ru", "4c", 0.3494, 0.25, 0.9424], ["Sn", "4c", 0.1941, 0.25, 0.6129]]}}, "values": {"formation_energy_eV_per_atom": -0.545, "energy_above_hull_meV_per_atom": 58, "band_gap_eV": 0.0, "states_at_fermi_level_per_eV_per_atom": 0.58, "unenhanced_sommerfeld_coefficient_mJ_per_K2_per_mol_of_atoms": 1.36, "density_g_per_cm3": 8.71, "volume_Å3_per_atom": 22.93, "magnetic_order_without_4f_moments": "none", "formation_energy_with_spin_orbit_eV_per_atom": -0.545, "band_gap_with_spin_orbit_eV": 0.0, "states_at_fermi_level_with_spin_orbit_per_eV_per_atom": 0.59, "dimensions_of_bonding": 3, "is_polar": false, "nearest_neighbours_Å": {"Ru–Sn": 2.67, "Pr–Ru": 3.05}, "neighbours": {"Pr": "4 Ru (2 at 3.05 and 2 at 3.18 Å), 6 Sn at 3.26 to 3.43 Å and 4 Pr (2 at 3.74 and 2 at 3.95 Å)", "Ru": "4 Sn (1 at 2.67, 1 at 2.70 and 2 at 2.76 Å) and 4 Pr (2 at 3.05 and 2 at 3.18 Å)", "Sn": "4 Ru (1 at 2.67, 1 at 2.70 and 2 at 2.76 Å) and 6 Pr at 3.26 to 3.43 Å"}, "shortest_distances_of_other_pairs_Å": {"Ru–Ru": 3.46}, "lowest_mixture_of_other_formulas": [{"formula": "PrSn", "space_group": "Cmcm", "share_of_atoms": 0.667, "formation_energy_eV_per_atom": -0.905, "structure_is_by_analogy": true}, {"formula": "Ru", "share_of_atoms": 0.333}], "energy_above_that_mixture_meV_per_atom": 58}, "notes_on_the_results": {"notes": ["Another structure of this formula, one built by analogy with a form of PrRuGe, in space group P4/nmm, lies 21 meV per atom below the crystal. That structure has a formation energy of −0.566 eV per atom and 24.6 Å³ per atom, and is listed with 6 atoms in its primitive cell. On its own mesh of k-points, that structure's gap is zero in r²SCAN.", "The relaxed crystal is itself among the listed phases, one from the Materials Project, and the Materials Project or the COD lists a sample in its space group.", "No lower state came from starting with parallel or opposed spins."]}, "run_times": {"relaxation_and_ground_state": ["The learned potential PET-OMat, first guess at the structure, which DFT may not use (12 atoms): 7 s on 4 vCPUs (Intel Xeon).", "Our DFT code, r²SCAN single point, 7 runs (12 atoms): from 16 s (128 k-points, light settings) to 46 s (128 k-points, spin-polarised, light settings) on 4 vCPUs (AMD EPYC), summing to 3.5 min.", "Our DFT code, r²SCAN single point, 4 runs: from 14 s (12 atoms, 128 k-points, spin-polarised, light settings) to 31 s (24 atoms, 64 k-points, spin-polarised, light settings) on 16 vCPUs (AMD EPYC), summing to 1.7 min.", "Our DFT code, r²SCAN relaxation (12 atoms, 144 k-points, 5 steps): 14 s on 16 vCPUs (AMD EPYC).", "Our DFT code, r²SCAN single point with band energies (12 atoms, 160 k-points, bands at 174 k-points): 11 s on 16 vCPUs (AMD EPYC)."]}}